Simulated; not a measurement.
{"material": "amorphous Si₅₀Li₂₅Sr₂₅ oxide", "nominal_atomic_percent": {"Li": 10.53, "O": 57.89, "Si": 21.05, "Sr": 10.53}, "how_its_cells_were_made": "The learned potential PET-MAD-S 1.6 cooled 6 melts of about 100 atoms (starting temperature 4000 to 4500 K) at 110 to 120 K/ps, with its pressure corrected to DFT's, to 45% of their starting temperature, and then to 300 K in a few ps. VASP, in r²SCAN+rVV10 without spin, then relaxed each glass's atoms and volume at 0 K. Springs kept the hot anions from pairing. So fast a quench leaves more disorder than a real glass has, and the composition may really crystallise or unmix.", "cell": "Number 3 of 6. One cell's values scatter about the glass's.", "atoms_in_the_cell": {"Li": 12, "O": 58, "Si": 21, "Sr": 10}, "structure": {"method": "A learned potential's quench, last relaxed in r²SCAN+rVV10 by our DFT code.", "cubic_cell_side_angstrom": 10.989, "positions_angstrom": {"Li": [[7.23, 1.95, 6.97], [5.88, 0.5, 1.0], [5.35, 2.73, 4.98], [7.0, 4.9, 5.59], [0.95, 4.93, 9.39], [4.51, 0.21, 7.37], [9.63, 6.72, 5.12], [9.74, 4.19, 10.42], [7.23, 10.81, 8.7], [7.3, 9.62, 10.79], [10.79, 1.81, 0.25], [8.97, 2.97, 1.73]], "O": [[3.36, 6.38, 6.94], [1.07, 1.5, 9.61], [4.46, 4.89, 9.75], [8.12, 5.84, 6.8], [9.8, 2.44, 5.28], [4.84, 3.46, 0.93], [10.84, 9.7, 6.81], [9.51, 9.96, 0.38], [0.57, 0.33, 1.35], [4.57, 7.39, 9.21], [9.2, 6.93, 3.35], [7.9, 10.94, 4.86], [9.83, 7.54, 10.6], [3.73, 9.81, 8.69], [10.08, 4.91, 8.57], [7.38, 7.87, 0.61], [3.85, 3.65, 6.36], [2.38, 3.04, 1.82], [8.89, 4.29, 3.54], [10.79, 2.84, 2.08], [3.57, 2.44, 9.95], [6.76, 10.71, 2.49], [0.37, 6.11, 5.19], [6.9, 5.83, 2.84], [8.17, 9.04, 6.6], [3.81, 6.71, 0.62], [9.92, 7.39, 7.75], [4.68, 9.24, 0.11], [7.99, 6.27, 9.45], [8.81, 2.61, 10.91], [2.56, 8.88, 1.47], [1.06, 5.18, 2.67], [6.47, 0.18, 7.02], [9.27, 9.64, 8.89], [1.7, 3.72, 8.3], [2.8, 5.25, 4.58], [4.07, 0.95, 1.61], [6.3, 2.97, 9.74], [1.92, 7.44, 3.46], [9.45, 10.72, 2.88], [0.75, 9.16, 9.96], [7.01, 0.57, 10.52], [5.96, 9.13, 5.3], [8.82, 5.58, 1.03], [2.13, 6.43, 9.64], [0.16, 8.89, 2.24], [5.3, 5.57, 5.36], [8.32, 1.66, 8.49], [2.93, 1.49, 7.72], [2.03, 10.15, 3.82], [7.21, 3.09, 5.38], [4.18, 1.17, 5.57], [0.67, 4.47, 0.21], [1.62, 2.3, 5.62], [8.14, 1.95, 3.17], [4.52, 2.95, 3.39], [4.78, 8.16, 2.64], [6.39, 9.16, 9.0]], "Si": [[1.67, 8.94, 2.89], [3.81, 5.24, 5.92], [3.1, 2.17, 6.21], [3.68, 6.27, 9.97], [9.58, 8.94, 7.4], [10.44, 10.26, 1.68], [9.0, 6.01, 8.14], [2.25, 2.39, 8.93], [8.36, 6.82, 10.97], [8.47, 5.66, 2.71], [8.52, 2.95, 4.45], [7.98, 0.34, 3.29], [4.85, 3.4, 10.29], [4.89, 9.0, 9.45], [4.07, 8.23, 1.24], [1.45, 5.99, 4.05], [0.96, 3.85, 1.66], [10.17, 9.09, 10.15], [7.67, 1.95, 9.97], [7.03, 10.11, 5.98], [3.94, 2.51, 1.98]], "Sr": [[0.23, 4.13, 6.47], [4.69, 5.38, 2.85], [0.61, 1.29, 3.76], [0.9, 6.86, 0.72], [4.47, 10.62, 3.79], [2.5, 10.91, 10.83], [10.5, 1.02, 7.68], [1.87, 8.15, 7.81], [5.99, 7.26, 7.09], [7.14, 8.28, 3.07]]}}, "density": {"method": "The volume that VASP's r²SCAN+rVV10 gave after the learned potential's quench.", "known_error": "It was 4% from the measured density (root mean square) in 45 oxide glasses and dense films.", "g_per_cm3": 3.1}, "thermal_conductivity": {"method": "Calculated by the harmonic theory of Allen and Feldman, in r²SCAN+rVV10 without spin, by our plane-wave PAW DFT code. That relaxed the cell's atoms again at its volume, to 0.003 eV/Å, and found its force constants by perturbation theory, at 500 eV and Γ. They were interpolated to 4×4×4 wavevectors, with the long-ranged forces of the Born charges. A mode's diffusivity sums its couplings to the others by the heat flux, and we gave that sum's delta function a Gaussian's standard deviation of 1.3 meV, which is four spacings of the lower half of the modes. The modes have Bose–Einstein statistics, and the structure is frozen at every temperature. Anharmonicity, the long free paths of sound waves, any electrons' heat and a film's interfaces are left out.", "known_error": "It usually reads low, and it failed its check on films. For about 55 bulk oxide glasses at room temperature, it gave a median 0.8 of the measured value, and 0.65 to 1.1 for eight in ten. About a quarter of those were measured as diffusivities, which we multiplied by our own heat capacities. For 19 oxide and nitride films the median was 0.8 too, but that range was 0.5 to 1.6, and it predicted the changes between one laboratory's films no better than assuming none. In–Zn and In–Ga–Zn oxides read 0.45 to 0.75, and no oxide of Hf or Zr could be checked. Other temperatures are nearly unchecked, and the cold values can be much lower still, as Si₃N₄'s was at 100 K.", "cautions": ["Some of these results are doubtful; see the notes after them."], "at_300_k_w_per_m_k": 0.765, "along_x_y_and_z_at_300_k_w_per_m_k": [0.678, 0.785, 0.833], "by_temperature_w_per_m_k": {"100 K": 0.399, "150 K": 0.54, "200 K": 0.64, "250 K": 0.712, "300 K": 0.765, "400 K": 0.836, "500 K": 0.88, "600 K": 0.907}, "notes_on_the_results": {"cautions": ["In this cell, some interpolated modes away from Γ are imaginary, and are left out."]}}, "dielectric_response": {"method": "Perturbation theory in r²SCAN+rVV10 by our DFT code, on a shifted 2×2×2 mesh, with the ions' part from the harmonic modes at Γ. One soft mode can dominate that part in a cell.", "known_error": "These weren't themselves checked against measurements. In 356 oxide cells both constants were a median 2% above those of a method in VASP, whose static constant erred by about 25% against measured oxides. That one was 1.6 to 1.8 times too high for five of nine films with much La or Zr, and only 0.4 to 0.6 of the four highest measured constants, those of Nb₂O₅, SrTa₂O₆, LaLuO₃ and a bismuth borate.", "electronic_dielectric_constant": 2.57, "static_dielectric_constant": 9.02, "mean_born_charges_e": {"Li": 1.05, "O": -1.73, "Si": 3.04, "Sr": 2.41}}, "run_times": ["r²SCAN+rVV10 relaxation, perturbation theory with a field and Allen–Feldman sums in our DFT code (101 atoms): 425 s on 16 vCPUs (AMD EPYC)."]}